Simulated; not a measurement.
{"formula": "Sr2ZrSe4", "space_group": "Pbam", "property": "refractive index and optical absorption", "method": {"name": "r²SCAN+rVV10 by independent particles, moved to HSE06's gap, without excitons, local fields, phonons or spin–orbit coupling", "program": "dft", "known_error": "In our tests on 54 crystals with direct gaps over 1.2 eV, it missed the refractive index measured below the gap by 3% on average, while Abbe numbers were about a quarter too high, and absorption near the edge was often only half the measured."}, "notes": ["The onsets share the error of HSE06's gap. In our tests on 150 semiconductors to which it gave 1 to 4 eV, HSE06 missed the measured gap by 0.3 eV on average, and was up to about 1 eV too narrow in ionic ones.", "The remaining notes are on the crystal's structure and ground state.", "The gap in r²SCAN+rVV10 is typically 20 to 30% too narrow, by our tests."], "caution": "Some of these results are doubtful; see the notes after them.", "values": {"refractive_index_at_long_wavelengths": 2.58, "electronic_permittivity": 6.66, "refractive_index_at_589_nm": 3.0, "refractive_index_at_589_nm_by_polarisation": {"along a": 2.8, "along b": 2.85, "along c": 3.34}, "birefringence_at_long_wavelengths": 0.15, "birefringence_at_589_nm": 0.54, "abbe_number": null, "onset_of_direct_absorption_at_1_per_μm_eV": 2.09, "onset_above_band_gap_eV": 0.44, "onset_of_direct_absorption_at_10_per_μm_eV": 2.83, "direct_absorption_at_589_nm_per_μm": 1.3, "efficiency_of_an_ideal_solar_cell_0.5_μm_thick_by_direct_absorption_percent": 17.0}, "structure": {"cell": {"a": 7.644, "b": 12.367, "c": 4.166}, "sites": [["Sr", "4g", 0.0935, 0.319, 0], ["Zr", "2b", 0, 0, 0.5], ["Se", "4g", 0.2254, 0.0508, 0], ["Se", "4h", 0.1215, 0.7995, 0.5]], "relaxed_in": "r²SCAN+rVV10", "starting_structure": "a calculated one from the Alexandria database"}, "ground_state": {"method": "r²SCAN+rVV10", "program": "dft", "energy_above_hull_meV_per_atom": 34, "magnetic_order": "none"}, "notes_on_the_results": {"notes": ["Every transition is moved up by 0.46 eV, which makes the least direct gap 1.65 eV, as in HSE06. That is also its band gap.", "The transition across r²SCAN+rVV10's least direct gap, at Γ, is weak: its Kane energy 2|p|²/m is 0.03 eV, as a mean over polarisations (0.00 along a, 0.08 along b and 0.00 along c). The first transition at that point whose mean Kane energy is 1 eV or more lies 0.87 eV higher.", "Direct absorption that is under 1 per μm, but can still matter in a thick piece, begins at the least direct gap of 1.65 eV.", "Some polarisation reaches 1 per μm at 2.06 eV, and at 2.62 eV all of them do, a spread of 0.56 eV. By axis, it is first reached at 2.25 eV along a, 2.62 eV along b and 2.06 eV along c.", "Up to 9 eV, the mean ε₂, smoothed by 0.1 eV, has peaks of 8.1 at 3.4 eV and 7.2 at 6.3 eV.", "Light of 589 nm lies above the direct gap, so the index there is the real part of a complex one, which we haven't tested and which can change fast with the wavelength. The mean index rises by 0.2212 from 656 to 486 nm, for an Abbe number of 9.1, which doesn't count, since the crystal absorbs at or near those wavelengths.", "Sunlight (AM1.5G) offers 24.0 mA/cm² above the band gap of 1.65 eV, of which a film 500 nm thick on a mirror, with no reflection at its front, absorbs 13.8. With only the radiative loss of a perfect absorber with that gap, a film's efficiency would be 17.0%."]}, "run_times": {"this_property": ["HSE06 single point with band energies (14 atoms, 48 k-points, bands at 1 k-point): 23 s on 32 vCPUs (AMD EPYC).", "r²SCAN+rVV10 single point with independent-particle optics, 2 runs (14 atoms, 48 k-points): 39 s (1 k-point for the optics, 52 empty bands) and 10 min (101 empty bands, k·p interpolation between the k-points) on 4 vCPUs (AMD EPYC).", "Together these used 55 vCPU-minutes."]}}